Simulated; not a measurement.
{"formula": "YFe3", "space_group": "R-3m", "property": "relaxed structure and ground state", "method": {"name": "HSEsol", "program": "dft", "in_general": "The crystal is relaxed with density functional theory in a plane-wave PAW code, using HSEsol, a hybrid of PBEsol with a quarter of exact exchange at short range, with spin. DFT starts from a learned potential's guess (PET-MAD or PET-OMat) where that lies near the starting structure, and from the starting structure too where the guess goes far. A few collinear magnetic orders are tried wherever a moment survives, and the relaxation keeps the starting symmetry unless such an order lowers it. All this is at 0 K, for perfectly ordered crystals, without zero-point energy, spin–orbit coupling, a Hubbard U or long-range dispersion forces. Here r²SCAN relaxes each crystal first and searches its magnetic orders. HSEsol then relaxes it again on a coarser k-mesh, and its energy is corrected to the usual mesh by the change that r²SCAN shows between the two. In HSE06, where we tested it, that leaves an error of about 2 meV per atom in an insulator, and up to 20 in a metal. Where both functionals give a crystal no moments and a gap of over 0.15 eV, and r²SCAN shows that the coarser mesh displaces its structure, that is corrected in the same way.", "caveats": ["In a magnetic alloy or element, HSEsol has several states of the d orbitals, and one of lower symmetry may lie below this one. In our tests in HSE06 one did in four of eight such metals, by 0.04 to 0.21 eV per atom.", "HSEsol keeps HSE06's screening length, which HSE06's authors chose partly by its agreement with 13 solids' measured band gaps."]}, "notes": ["In a magnetic alloy or element, HSEsol has several states of the d orbitals, and one of lower symmetry may lie below this one. In our tests in HSE06 one did in four of eight such metals, by 0.04 to 0.21 eV per atom.", "HSEsol began from r²SCAN's result, and ran on a coarser k-mesh. Its energy is corrected to the usual mesh by the change that r²SCAN shows between the two, which in a metal leaves it uncertain by 5 to 20 meV per atom."], "structure": {"cell": {"a": 5.248, "c": 24.397}, "sites": [["Y", "3a", 0, 0, 0], ["Y", "6c", 0, 0, 0.1438], ["Fe", "3b", 0, 0, 0.5], ["Fe", "6c", 0, 0, 0.3328], ["Fe", "18h", 0.1653, 0.8347, 0.4132]], "relaxed_in": "HSEsol", "starting_structure": "a calculated one from the Materials Project", "before_relaxation": {"space_group": "R-3m", "cell": {"a": 5.147, "c": 24.315}, "sites": [["Y", "3a", 0, 0, 0], ["Y", "6c", 0, 0, 0.142], ["Fe", "3b", 0, 0, 0.5], ["Fe", "6c", 0, 0, 0.3326], ["Fe", "18h", 0.166, 0.834, 0.4143]]}}, "values": {"volume_Å3_per_atom": 16.16, "density_g_per_cm3": 6.59, "formation_energy_eV_per_atom": 0.061, "band_gap_eV": 0.0, "magnetic_order": "ferrimagnetic", "net_spin_moment_μB_per_formula_unit": 7.21, "largest_atomic_spin_moment_μB": 3.08}, "notes_on_the_results": {"notes": ["Relaxed YFe₃: space group R-3m, 12 atoms in the primitive cell, 16.16 Å³ per atom, 6.59 g/cm³", "Neighbours: Y1 has 18 Fe (6 at 3.03 and 12 at 3.27 Å) and 2 Y at 3.51 Å. Y2 has 12 Fe (6 at 3.05 and 6 at 3.08 Å) and 4 Y (3 at 3.23 and 1 at 3.51 Å). Fe1 has 6 Fe at 2.60 Å and 6 Y at 3.08 Å [icosahedron]. Fe2 has 9 Fe (6 at 2.47 and 3 at 3.03 Å) and 3 Y at 3.03 Å. Fe3 has 7 Fe (2 at 2.47, 3 at 2.60 and 2 at 2.65 Å) and 5 Y (2 at 3.05, 1 at 3.08 and 2 at 3.27 Å) [icosahedron].", "Formation energy: 0.061 eV per atom, from hcp Y (space group P6_3/mmc, ferromagnetic in the lowest state that our search found in HSEsol, unlike the real metal) and ferromagnetic bcc Fe (space group Im-3m).", "Magnetism: ferrimagnetic, with a net moment of 7.21 μB per formula unit (μ₀M = 1.300 T). The moments within atomic spheres, whose radii are about 0.4 of each atom's shortest bond and so grow with it, are Y1 −0.51, Y2 −0.62, Fe1 2.83, Fe2 3.08, Fe3 3.06 μB. This order is the lowest that a search in r²SCAN found from 15 collinear starts. In r²SCAN itself, the best order whose large Fe spins aren't parallel lies 92 meV per Fe above the state whose large Fe spins are parallel.", "r²SCAN had relaxed the crystal to 15.77 Å³ per atom.", "Band gap (HSEsol): none, so it is a metal."]}, "run_times": {"this_calculation": ["r²SCAN single point, 2 runs (12 atoms, spin-polarised): 22 s (196 k-points, light settings) and 24 s (64 k-points) on 4 vCPUs.", "r²SCAN relaxation, 4 runs (12 atoms, spin-polarised): from 15 s (196 k-points, 5 steps) to 19 s (500 k-points, 4 steps) on 16 vCPUs (AMD EPYC), summing to 69 s.", "r²SCAN relaxation (24 atoms, 98 k-points, spin-polarised, 6 steps): 4 s on one H100 GPU.", "r²SCAN single point, 15 runs: from 6 s (12 atoms, 64 k-points, spin-polarised) to 2.3 min (24 atoms, 100 k-points, spin-polarised, light settings) on 4 vCPUs, summing to 12 min.", "r²SCAN single point, 4 runs (spin-polarised): from 9 s (12 atoms, 500 k-points) to 15 s (12 atoms, 196 k-points, light settings) on 16 vCPUs, summing to 44 s.", "r²SCAN single point (24 atoms, 256 k-points, spin-polarised): 3 s on one H100 GPU.", "HSEsol single point, 4 runs (12 atoms, 64 k-points, spin-polarised): 2.1 to 4.9 min each on 16 vCPUs, summing to 14 min.", "HSEsol single point, with its SCF unconverged (12 atoms, 64 k-points, spin-polarised): 51 s on 16 vCPUs (AMD EPYC).", "HSEsol relaxation (12 atoms, 64 k-points, spin-polarised, 5 steps): 6.1 min on 16 vCPUs (AMD EPYC).", "Together these used 7.0 vCPU-hours and 8 s of an H100."]}}